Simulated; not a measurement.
{"formula": "Sr3Co2NbO9", "space_group": "C2", "property": "phonon spectrum", "method": {"name": "harmonic phonons by finite displacements in r²SCAN+U", "program": "Our DFT code for the forces and phonopy 4.13 for the interpolation, with our own scripts for the force constants and sums", "known_error": "In our tests of r²SCAN, 11 of 136 crystals with a measured structure had an imaginary mode, and in 7 crystals whose lowest mode was at 20i to 73i cm⁻¹, VASP's lay within 9 cm⁻¹ of it."}, "notes": ["The force constants are from frozen waves at 6 distinct wavevectors, on a superlattice that is at least 11 Å across.", "The zone's boundary is listed only where a wave doubles the cell.", "The dispersion's lines are in the reciprocal axes of the conventional cell, and run from Γ up to the wave that doubles the primitive cell. A point with * is interpolated, which is least sure for the lowest branches, and can make a real mode imaginary. Without the LO–TO splitting, its longitudinal modes may be too low at ζ = 0, and any interpolated point is less sure.", "A negative frequency is an imaginary one.", "Wavevectors q are in the reciprocal axes of the conventional cell.", "The remaining notes are on the crystal's structure and ground state.", "In our tests on oxides, the gap in r²SCAN with a U missed measured ones by 0.5 eV on average, and was about as often too wide as too narrow.", "r²SCAN+U can choose the wrong magnetic order, or give one to a crystal that really has none.", "With a U, an order of the d orbitals can distort a crystal far more than it really does."], "caution": "Some of these results are doubtful; see the notes after them.", "values": {"has_imaginary_modes": true, "most_imaginary_frequency_cm-1": -209, "most_imaginary_at": "q = (1, 0, 0)", "highest_frequency_cm-1": 848, "optical_frequencies_at_gamma_cm-1": [87, 92, 97, 106, 111, 114, 120, 122, 126, 129, 131, 135, 141, 155, 156, 199, 208, 243, 255, 260, 265, 270, 282, 282, 289, 306, 308, 343, 359, 367, 396, 405, 416, 434, 509, 513, 569, 602, 610, 614, 663, 828], "frequencies_at_zone_boundary_cm-1": {"q = (1, 0, 0)": [-209, 10, 83, 85, 96, 104, 110, 111, 113, 118, 121, 154, 171, 182, 188, 190, 198, 203, 210, 214, 233, 245, 252, 258, 268, 283, 302, 315, 326, 340, 347, 354, 371, 383, 418, 438, 444, 488, 533, 544, 612, 614, 652, 725, 811], "q = (1, 0, 1/2)": [-78, 87, 89, 95, 100, 103, 108, 114, 118, 129, 144, 151, 163, 163, 181, 182, 187, 211, 225, 237, 240, 250, 255, 261, 265, 281, 282, 315, 317, 325, 359, 364, 378, 386, 412, 439, 440, 494, 516, 566, 604, 626, 636, 715, 814], "q = (0, 0, 1/2)": [-59, -56, -46, 70, 76, 82, 88, 110, 111, 132, 132, 136, 150, 151, 161, 165, 167, 184, 190, 203, 216, 243, 263, 269, 282, 287, 312, 313, 314, 320, 331, 372, 407, 411, 412, 417, 450, 516, 528, 577, 607, 620, 633, 729, 828], "q = (1/2, 1/2, 0)": [24, 77, 87, 94, 100, 104, 109, 113, 116, 126, 139, 150, 170, 171, 183, 192, 196, 207, 218, 233, 245, 256, 268, 269, 272, 294, 303, 316, 323, 332, 348, 367, 370, 377, 432, 438, 446, 477, 535, 578, 608, 612, 668, 702, 812], "q = (1/2, 1/2, 1/2)": [71, 87, 89, 98, 103, 105, 110, 120, 123, 129, 141, 148, 154, 163, 178, 187, 199, 214, 219, 243, 256, 261, 271, 274, 280, 285, 287, 303, 311, 331, 354, 355, 370, 380, 420, 433, 436, 495, 554, 559, 605, 613, 643, 715, 813]}, "dispersion_cm-1": {"(ζ, 0, 0)": {"ζ = 0": [0, 0, 0, 87, 92, 97, 106, 111, 114, 120, 122, 126, 129, 131, 135, 141, 155, 156, 199, 208, 243, 255, 260, 265, 270, 281, 282, 289, 306, 308, 343, 359, 367, 396, 405, 416, 434, 509, 513, 569, 602, 610, 614, 663, 828], "ζ = 1/2*": [-62, 43, 70, 78, 91, 98, 105, 110, 117, 119, 126, 137, 146, 150, 159, 164, 172, 187, 189, 225, 231, 239, 259, 267, 270, 279, 289, 306, 314, 327, 350, 357, 383, 392, 397, 427, 442, 493, 504, 541, 605, 631, 643, 688, 823], "ζ = 1": [-209, 10, 83, 85, 96, 104, 110, 111, 113, 118, 121, 154, 171, 182, 188, 190, 198, 203, 210, 214, 233, 245, 252, 258, 268, 283, 302, 315, 326, 340, 347, 354, 371, 383, 418, 438, 444, 488, 533, 544, 612, 614, 652, 725, 811]}, "(0, ζ, 0)": {"ζ = 0": [0, 0, 0, 87, 92, 97, 106, 111, 114, 120, 122, 126, 129, 131, 135, 141, 155, 156, 199, 208, 243, 255, 260, 265, 270, 281, 282, 289, 306, 308, 343, 359, 367, 396, 405, 416, 434, 509, 513, 569, 602, 610, 614, 663, 828], "ζ = 1/2*": [70, 82, 86, 97, 99, 108, 112, 113, 120, 122, 135, 151, 157, 163, 167, 200, 205, 212, 224, 236, 238, 256, 261, 272, 288, 292, 303, 311, 318, 345, 350, 360, 368, 392, 400, 440, 449, 478, 535, 580, 606, 618, 674, 687, 817], "ζ = 1": [-209, 10, 83, 85, 96, 104, 110, 111, 113, 118, 121, 154, 171, 182, 188, 190, 198, 203, 210, 214, 233, 245, 252, 258, 268, 283, 302, 315, 326, 340, 347, 354, 371, 383, 418, 438, 444, 488, 533, 544, 612, 614, 652, 725, 811]}, "(0, 0, ζ)": {"ζ = 0": [0, 0, 0, 87, 92, 97, 106, 111, 114, 120, 122, 126, 129, 131, 135, 141, 155, 156, 199, 208, 243, 255, 260, 265, 270, 281, 282, 289, 306, 308, 343, 359, 367, 396, 405, 416, 434, 509, 513, 569, 602, 610, 614, 663, 828], "ζ = 1/4*": [26, 29, 37, 52, 58, 86, 97, 101, 110, 123, 130, 131, 134, 144, 156, 157, 161, 168, 195, 216, 233, 245, 261, 264, 273, 281, 302, 307, 309, 334, 347, 354, 384, 403, 408, 411, 443, 514, 522, 573, 605, 611, 628, 680, 836], "ζ = 1/2": [-59, -56, -46, 70, 76, 82, 88, 110, 111, 132, 132, 136, 150, 151, 161, 165, 167, 184, 190, 203, 216, 243, 263, 269, 282, 287, 312, 313, 314, 320, 331, 372, 407, 411, 412, 417, 450, 516, 528, 577, 607, 620, 633, 729, 828]}}, "density_of_states": {"bin_width_cm-1": 50, "percent_of_modes": [1, 9, 16, 11, 10, 11, 10, 7, 7, 2, 3, 2, 6, 2, 1, 0, 2], "percent_imaginary": 0.7}, "mean_frequency_cm-1": null, "zero_point_energy_meV_per_atom": null, "vibrational_entropy_J_per_K_mol_atoms": null, "isochoric_heat_capacity_J_per_K_mol_atoms": null}, "structure": {"cell": {"a": 9.607, "b": 5.559, "c": 6.803, "beta": 90.53}, "sites": [["Sr", "2a", 0, 0, 0], ["Sr", "4c", 0.1655, 0.5006, 0.3239], ["Co", "4c", 0.1667, 0.5024, 0.8389], ["Nb", "2b", 0, 0.0051, 0.5], ["O", "2a", 0, 0.4845, 0], ["O", "4c", 0.0824, 0.7708, 0.6727], ["O", "4c", 0.0851, 0.273, 0.6656], ["O", "4c", 0.1669, 0.0114, 0.3352], ["O", "4c", 0.25, 0.2051, 0.9941]], "relaxed_in": "r²SCAN+U (U = 2.3 eV on Co)", "starting_structure": "a calculated one from the Alexandria database"}, "ground_state": {"method": "r²SCAN+U", "program": "our DFT code", "energy_above_hull_meV_per_atom": 36, "magnetic_order": "antiferromagnetic"}, "notes_on_the_results": {"notes": ["No Born charges could be had, so the LO–TO splitting is left out near Γ, and the top of each band of modes may be too low. So may the highest frequency, and any gap between the bands may be too wide or not be real.", "There are imaginary modes at 3 of the 6 wavevectors that were calculated. The lowest calculated mode is 209i cm⁻¹ at the zone-boundary point q = (1, 0, 0). It has 81% of its kinetic energy on O and 14% on Co. O moves furthest. So the crystal would distort at 0 K, unless zero-point motion prevents it. Heat can make such a structure stable, which harmonic phonons can't show.", "The sums over the modes don't count as values, since they need every mode to be real. With every imaginary mode, which is 0.7% of all, taken as a real one of the same size, the sums over the zone give a mean frequency of 296 cm⁻¹, a zero-point energy of 55.0 meV per atom, and at 298 K an entropy of 23.9 and a heat capacity of 20.5 J/(K·mol of atoms). The lowest gap in the spectrum runs from 452 to 477 cm⁻¹.", "The forces are those of its calculated antiferromagnetic order at 0 K.", "Its d or f orbitals are ordered, and how its modes split depends on which of their states the search found.", "The remaining notes are on the crystal's structure and ground state.", "The crystal's relaxation began in space group P-3m1 with 15 atoms in the primitive cell, and didn't keep that symmetry."]}, "run_times": {"this_property": ["Our DFT code, r²SCAN+U single point, 213 runs (spin-polarised): from 55 s (30 atoms, 144 k-points) to 5.6 min (60 atoms, 72 k-points) on 16 vCPUs, summing to 10 h.", "Our DFT code, PBEsol+U single point, 2 runs (30 atoms, 24 k-points, spin-polarised): 43 to 50 s each on 4 vCPUs (Intel Xeon).", "Our DFT code, PBEsol+U single point, 2 runs (30 atoms, spin-polarised): 45 s (128 k-points) and 49 s (120 k-points) on 16 vCPUs (Intel Xeon).", "Our DFT code, PBEsol+U search for the lowest filling of the orbitals (30 atoms, 8 k-points, spin-polarised, light settings): 2.4 min on 4 vCPUs (Intel Xeon).", "Our DFT code, PBEsol+U relaxation (30 atoms, 60 k-points, spin-polarised, 7 steps): 67 s on 16 vCPUs (Intel Xeon).", "Our DFT code, PBEsol+U single point with band energies, 2 runs (30 atoms, 120 k-points, spin-polarised): 41 s (bands at 5 k-points) and 2.7 min (bands at 122 k-points) on 16 vCPUs (Intel Xeon).", "phonopy, phonon spectrum and thermal properties from given force constants (15 atoms): 1 s on 4 vCPUs (AMD EPYC).", "phonopy, phonon density of states from given force constants (15 atoms): 1 s on 4 vCPUs (AMD EPYC).", "phonopy, phonon dispersion from given force constants (15 atoms): 1 s on 4 vCPUs (AMD EPYC).", "Together these used 168 vCPU-hours."]}}